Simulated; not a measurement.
{"formula": "Ba5Ag2Au5", "space_group": "C2/m", "property": "orbital make-up of the electronic states", "method": {"name": "r²SCAN, with Löwdin's projections of the states", "program": "our DFT code", "known_error": "In our tests on 61 crystals, our DFT code and VASP agreed within 0.05 eV on a centre and 1 point on a share nine times in ten, but another choice of orbitals often changes a share by 10 to 60% of itself, and typically moves a centre by 0.1 eV, or by 0.3 for an early metal's d and 0.7 for a metal's p."}, "notes": ["Our DFT code projects the states on free atoms' orbitals, made orthogonal by Löwdin's method, and our own script averages over energy, so counts and shares are approximate.", "A shell's centre is the mean energy of the middle 80% of its filled states, over all its element's atoms, and its marks are the means around their 10% and 90% points. Its count includes its share of the bonds, so a formally empty shell has one too.", "Energies are from the Fermi level, and states are counted down to −12 eV, or −17 for Ba 5p. A shell may have gaps between its marks, so its centre is a mean and needn't be a level. Weight in a distant band can pull a mark far out, and the centre too.", "Densities of states are of both spins, and are converged to about 5%, except beside narrow peaks and in dips. Those at the Fermi level are averaged over about 0.1 eV, so beside a steep edge they take in its tail.", "The rest of the states lies in shells that aren't named, such as most elements' outer s, or in no orbital, as between the atoms. Most metals' empty p shells aren't projected on, so their neighbours' counts and shares take in part of that weight.", "The empty d shell of Ba is projected on for the shares, and not for the counts.", "The d shell of Ba is wide enough to take in part of the neighbours' states, so its weight at the Fermi level can be too high.", "These states are calculated without spin–orbit coupling, which would split Au 5d and Ba 5p."], "values": {"filled_shells": {"Ba 5p": {"electrons_per_atom": 6.0, "centre_eV": -14.25, "lower_mark_eV": -14.6, "upper_mark_eV": -14.1}, "Ag 4d": {"electrons_per_atom": 9.9, "centre_eV": -5.09, "lower_mark_eV": -5.8, "upper_mark_eV": -3.9}, "Au 5d": {"electrons_per_atom": 9.8, "centre_eV": -4.46, "lower_mark_eV": -5.3, "upper_mark_eV": -3.8}}, "states_at_the_fermi_level_per_eV_per_atom": 0.47, "mean_states_per_eV_per_atom_in_ranges_from_the_fermi_level": {"−1.5 to 0 eV": 0.33, "−0.3 to 0 eV": 0.5, "0 to 0.3 eV": 0.53, "0 to 1.5 eV": 0.83}, "shares_at_the_fermi_level_percent": {"Ba 5d": 59, "Au 5d": 3, "Ag 4d": 1, "the rest": 37}, "states_at_the_fermi_level_per_eV_per_atom_of_its_element": {"Ba 5d": 0.67, "Ag 4d": 0.021, "Au 5d": 0.035}}, "structure": {"cell": {"a": 17.037, "b": 4.575, "c": 12.803, "beta": 131.04}, "sites": [["Ba", "2a", 0, 0, 0], ["Ba", "4i", 0.1025, 0, 0.4152], ["Ba", "4i", 0.1952, 0, 0.8191], ["Ag", "4i", 0.354, 0, 0.7385], ["Au", "2d", 0, 0.5, 0.5], ["Au", "4i", 0.2685, 0, 0.3338], ["Au", "4i", 0.435, 0, 0.1389]], "relaxed_in": "r²SCAN", "starting_structure": "a calculated one from the Alexandria database"}, "ground_state": {"method": "r²SCAN", "program": "our DFT code", "energy_above_hull_meV_per_atom": 40, "magnetic_order": "none"}, "notes_on_the_results": {"notes": ["Within 1.5 eV of the Fermi level the density of states, per eV and atom and averaged over about 0.1 eV, is highest (1.15) at +1.30 eV. Within 1.5 eV of the Fermi level it is lowest (0.20) at −1.00 eV."]}, "run_times": {"this_property": ["Our DFT code, r²SCAN single point with density of states, 2 runs (12 atoms, 8×8×8 k-mesh, 15×15×15 k-mesh for the density of states): 11 to 13 min each on 16 vCPUs (Intel Xeon).", "Of these, the runs added for the analysis of the shells (methods run: r²SCAN) used 3.5 vCPU-hours.", "Of these, the runs added for the analysis of the Fermi level (methods run: r²SCAN) used 3.0 vCPU-hours.", "A calculation may also rest on runs that weren't added for it."]}}